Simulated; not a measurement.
{"formula": "RhBiSb", "space_group": "P2_1/c", "property": "plasma frequency and Fermi velocity", "method": {"name": "r²SCAN", "program": "The DFT code and BoltzTraP2 26.3.1", "known_error": "In our tests on 28 metals, its plasma frequencies missed the measured ones by 13% in the median and were mostly too high, most of all in the magnets Fe and FeSn, at 1.7 and 2.6 times the measured."}, "notes": ["BoltzTraP2 interpolated the bands from 1526 irreducible k-points. The sums over the Fermi surface are at 300 K, without spin–orbit coupling. The plasma frequency is Drude's, unscreened. All electrons are taken to have one mean free path λ, which isn't calculated. Correlations that make electrons heavier are left out."], "caution": "Some of these results are doubtful; see the notes after them.", "structure": {"cell": {"a": 6.81, "b": 6.736, "c": 6.879, "beta": 116.98}, "sites": [["Rh", "4e", 0.2409, 0.0081, 0.2207], ["Bi", "4e", 0.1559, 0.6397, 0.3262], ["Sb", "4e", 0.3519, 0.1382, 0.6266]], "relaxed_in": "r²SCAN", "starting_structure": "a calculated one from the Open Quantum Materials Database"}, "values": {"plasma_frequency_eV": 1.34, "rms_fermi_velocity_1e5_m_per_s": 3.49, "resistivity_times_mean_free_path_1e-16_ohm_m2": 103, "lowest_plasma_frequency_eV": 1.13, "highest_plasma_frequency_eV": 1.47, "resistivity_times_mean_free_path_along_best_axis_1e-16_ohm_m2": 92.4, "resistivity_times_mean_free_path_along_worst_axis_1e-16_ohm_m2": 129}, "ground_state": {"method": "r²SCAN", "program": "dft", "energy_above_hull_meV_per_atom": 29, "magnetic_order": "none"}, "notes_on_the_results": {"notes": ["The plasma frequency is 1.47 eV at 3° from c, 1.39 along b and 1.13 at 3° from the normal to the bc plane, with a root mean square of 1.34. On their own k-mesh, these sums have 0.13 states per eV and atom at the Fermi level.", "The resistivity times λ is 92.4 × 10⁻¹⁶ Ω m² at 3° from c, 95.5 along b and 129 at 3° from the normal to the bc plane, with a harmonic mean of 103.", "In this method it has few carriers, whose number rests on a slight overlap of the bands, so these figures are only rough.", "The remaining notes are on the crystal's structure and ground state.", "Started from a learned potential's guess instead, DFT relaxes the crystal into another form, with space group P2_1/c and 23.51 Å³ per atom, which is 29 meV per atom lower.", "The crystal lies 29 meV per atom above another structure of this formula, one built by analogy with a form of RhSbAs, in space group P2_1/c too but with its atoms arranged differently.", "Spin–orbit coupling takes the ground state's density of states at the Fermi level from 0.13 to 0.10 per eV per atom."]}, "run_times": {"this_property": ["r²SCAN single point with band energies, 8 runs (12 atoms, 180 k-points): from 13 s (bands at 86 k-points) to 78 s (bands at 763 k-points) on 16 vCPUs, summing to 4.7 min.", "BoltzTraP2, band interpolation and Boltzmann transport, 4 runs (12 atoms, 4 bands): from 2 s (86 irreducible k-points) to 9 s (1,526 irreducible k-points) on 4 vCPUs (Intel Xeon), summing to 17 s.", "Together these used 76 vCPU-minutes."]}}